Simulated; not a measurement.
{"formula": "ZrP2S6", "space_group": "P4_2/m", "property": "self-trapping of a carrier as a small polaron", "of": {"carrier": "electron"}, "method": {"name": "r²SCAN supercell at one k-point, searched from several distortions in PBEsol, with the carrier's self-interaction avoided by taking its energy from an orbital of the distorted, neutral cell and its forces from a run with a twentieth of it, and corrected for the cell's size", "program": "VASP 6.6.1, with our DFT code for the permittivities, and pydefect 0.10.1 for the correction", "known_error": "In 34 cases in oxides and halides, of which only three were free holes, it agreed with measurement on whether a carrier traps itself."}, "notes": ["A starting distortion around a single atom was calculated for Zr and P, and for no other element.", "The remaining notes are on the crystal's structure and ground state.", "The gap in r²SCAN is typically 20 to 30% too narrow, by our tests."], "caution": "Some of these results are doubtful; see the notes after them.", "structure": {"cell": {"a": 6.8, "c": 9.548}, "sites": [["Zr", "2e", 0, 0, 0.25], ["P", "4j", 0.0554, 0.3431, 0], ["S", "4j", 0.1807, 0.8405, 0], ["S", "8k", 0.207, 0.3066, 0.1791]], "relaxed_in": "r²SCAN", "starting_structure": "a calculated one from the Materials Project"}, "values": {"trapping_energy_eV": 0.0}, "ground_state": {"method": "r²SCAN", "program": "our DFT code", "energy_above_hull_meV_per_atom": 0, "magnetic_order": "none"}, "notes_on_the_results": {"notes": ["The supercell has 54 atoms, and its images lie 9.6 Å apart. In that cell, at one mean-value k-point, away from Γ, VASP relaxed four starting distortions with PBEsol, in which none bound the electron, and then the likeliest of them with r²SCAN. In r²SCAN, at that k-point, the undistorted cell's lowest empty orbital is 69% on Zr, 17% on S and 14% on P, counting only what lies within spheres about the atoms, which would miss much of it if it is s-like.", "No self-trapped electron was found. Held on and around one Zr (one with 8 S neighbours), it costs 0.21 eV more than a free electron at the conduction-band bottom, and is on the verge of spreading out. So the trapping energy is given as 0. A large polaron, wider than the cell, isn't ruled out.", "Another form of this crystal is 1 meV per atom lower, so this one may be unstable to a distortion that this supercell can't hold."]}, "run_times": {"this_property": ["Our DFT code, r²SCAN single point (18 atoms, 36 k-points): 9 s on 4 vCPUs (AMD EPYC).", "Our DFT code, r²SCAN DFPT Γ-point phonons, permittivity and Born charges with their ground state (18 atoms, 36 k-points, further k-points of its own for the field's response): 63 s on 16 vCPUs (AMD EPYC).", "pydefect, finite-size charge corrections, 2 runs: 4 to 5 s each on 4 vCPUs (Intel Xeon)."]}}